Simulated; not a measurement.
{"formula": "SrSb2O4", "space_group": "C2/m", "property": "one free layer's structure and bands, and the energy to peel it off the crystal", "method": {"name": "r²SCAN+rVV10, with HSE06 for the gap that is marked so", "program": "dft", "known_error": "In our tests its exfoliation energies lay within the wide scatter of measurements for three crystals and 35% under the one measurement for a fourth, the gaps of 11 monolayers were on average a fifth narrower than tunnelling spectra give on a substrate (which itself narrows them), and the ionisation energies of three dichalcogenides were within 0.15 eV of the usual values on a substrate, so that with the narrow gaps their affinities came out 0.4 to 0.6 eV too large, while wide-gap BN's ionisation energy was 1.5 eV too small. Those tests were all without HSE06."}, "notes": ["X lies along the layer's a, and Y along its b.", "The layer's other figures leave out spin–orbit coupling.", "The layer was relaxed with about 14 Å of vacuum between its images, keeping its symmetry, and wasn't tested for distortions or unstable vibrations. Its cell is converged to about 0.3% by its stress, with any steps made between relaxations in fixed cells.", "The space group and the ground state are the bulk crystal's, as are the sizes of the errors in the later notes, though their warnings about the method hold for the layer too.", "The remaining notes are on the crystal's structure and ground state.", "The gap in r²SCAN+rVV10 is typically 20 to 30% too narrow, by our tests."], "caution": "Some of these results are doubtful; see the notes after them.", "structure": {"free_layer": {"layer_group_in_its_standard_setting": "p2_1/m11", "cell": {"a": 4.162, "b": 6.347, "gamma": 90.0}, "columns": ["element", "x", "y", "height_Å"], "atoms": [["Sr", 0.25, 0.7545, -0.113], ["Sr", 0.75, 0.2455, 0.113], ["Sb", 0.75, 0.8404, -3.116], ["Sb", 0.25, 0.4196, -2.97], ["Sb", 0.75, 0.5804, 2.97], ["Sb", 0.25, 0.1596, 3.116], ["O", 0.75, 0.5215, -2.915], ["O", 0.25, 0.7408, -2.886], ["O", 0.75, 0.9219, -1.272], ["O", 0.25, 0.3823, -1.073], ["O", 0.75, 0.6177, 1.073], ["O", 0.25, 0.0781, 1.272], ["O", 0.75, 0.2592, 2.886], ["O", 0.25, 0.4785, 2.915]], "relaxed_in": "r²SCAN+rVV10"}, "bulk_crystal": {"cell": {"a": 19.33, "b": 4.161, "c": 6.302, "beta": 97.08}, "sites": [["Sr", "4i", 0.2437, 0, 0.2526], ["Sb", "4i", 0.0947, 0, 0.8582], ["Sb", "4i", 0.413, 0, 0.7183], ["O", "4i", 0.0986, 0, 0.1835], ["O", "4i", 0.1937, 0, 0.8608], ["O", "4i", 0.3163, 0, 0.605], ["O", "4i", 0.4044, 0, 0.0376]], "relaxed_in": "r²SCAN+rVV10", "starting_structure": "a guess, made by putting other elements into another crystal's structure, and relaxing or resizing it with learned potentials"}}, "values": {"exfoliation_energy_meV_per_Å2": 17.8, "exfoliation_energy_meV_per_atom": 33, "layer_band_gap_eV": 3.58, "layer_gap_is_direct": false, "layer_least_direct_gap_eV": 3.85, "layer_valence_top_at": "Γ", "layer_conduction_bottom_at": "Y", "layer_band_gap_hse06_eV": 4.33, "layer_band_gap_with_spin_orbit_eV": 3.57, "layer_ionisation_energy_eV": 5.5, "layer_electron_affinity_eV": 1.93, "layer_magnetic_order": "none", "layer_thickness_between_outermost_nuclei_Å": 6.23, "layer_strain_when_freed_percent": {"least": 0.0, "greatest": 0.7}, "layer_spacing_in_the_crystal_Å": 9.59, "shortest_contact_between_layers_Å": 3.67}, "ground_state": {"method": "r²SCAN+rVV10", "program": "dft", "energy_above_hull_meV_per_atom": 6, "magnetic_order": "none"}, "notes_on_the_results": {"notes": ["Where the edges lie is less sure than the gap, since other valleys may come close.", "In HSE06, by the DFT code, at the same positions and without spin–orbit coupling, the layer's gap is 4.33 eV, indirect by 0.20 eV. The crystal's gap in HSE06 is 3.96 eV.", "In the DFT code's r²SCAN+rVV10, the layer's gap is 3.57 eV with spin–orbit coupling and 3.58 eV without.", "The shortest contact between the crystal's layers is Sb–O, which may be partly a chemical bond, unlike those in the van der Waals crystals of our tests.", "The remaining notes are on the crystal's structure and ground state.", "Learned potentials relaxed some other structures of this formula and put them higher, and DFT didn't calculate them, so one may still be lower."]}, "run_times": {"this_property": ["r²SCAN+rVV10 single point, 10 runs (14 atoms): from 10 s (15 k-points, cell with vacuum) to 21 s (72 k-points) on 4 vCPUs (AMD EPYC), summing to 2.8 min.", "r²SCAN+rVV10 single point (14 atoms, 72 k-points): 9 s on 16 vCPUs (AMD EPYC).", "r²SCAN+rVV10 relaxation in a fixed cell, 4 runs (14 atoms, 24 k-points, cell with vacuum, 5 steps): 9 to 13 s each on 16 vCPUs (AMD EPYC), summing to 44 s.", "r²SCAN+rVV10 single point with band energies, 4 runs (14 atoms): from 10 s (24 k-points, bands at 28 k-points, cell with vacuum) to 15 s (24 k-points, bands at 53 k-points, cell with vacuum) on 16 vCPUs (AMD EPYC), summing to 47 s.", "HSE06 single point with band energies, 2 runs (14 atoms): 24 s (25 k-points, bands at 7 k-points) and 26 s (15 k-points, bands at 6 k-points, cell with vacuum) on 16 vCPUs (AMD EPYC).", "r²SCAN+rVV10+SOC single point with band energies (14 atoms, 15 k-points, bands at 14 k-points, cell with vacuum): 28 s on 16 vCPUs (AMD EPYC).", "Together these used 59 vCPU-minutes."]}}